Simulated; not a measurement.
{"film": "amorphous In–Ga oxide (In:Ga = 1:2)", "defect": "a doubly ionised oxygen vacancy", "series": "Oxygen vacancies in whole cells of amorphous In–Ga–Zn oxides, from film to film", "method": "Plane-wave PAW DFT in our DFT code, at the one k-point (¼, ¼, ¼) and at the film's own fixed lattice. r²SCAN found the structures, with the middle of a smooth cutoff at 330 eV in the searches and then at 540 eV. HSE06, DD-PBE0 and HISS are single points at those structures, at 510 eV. DD-PBE0 has 1/ε∞ = 0.284 of exact exchange, by the film's calculated ε∞, and HISS is a double range-separated hybrid. An even number of electrons was relaxed without spin, and then tested for a lower magnetic state in r²SCAN, but not in the hybrids. \"HSE06, relaxed\" has each structure converged again in HSE06. The search alone was at the k-point (½, ½, ½). A site is named by the metals about its O in the perfect film. A vacancy's site is the O's place that is left over when all O are matched to those by the least movement. The vacancy was relaxed at every O, and again with each near O halfway into it. Further starts came from a learned potential, which relaxed nine hard shakes at every O, and annealed the 16 lowest sites for 16 ps at up to 900 K. The neutral vacancy was relaxed at every O and about the lowest ionised forms, with metals drawn together, but had no anneal of its own, which may raise the level. A neutral form counts only if it keeps its electrons, though one that gives them to the conduction band may lie lower. A minimum or a hop wasn't kept if its atoms that move over 0.5 Å (16 or more, for a neutral form) form a chain across the cell, and so join their own images. A glass can relax for good when it's disturbed. So at low or limiting minima the defect was undone and the film relaxed, and any gain of over 0.05 eV was added back there, and at each minimum that is nearer to that film than to the first. That test can miss a gain, so a low site may still owe some of its depth to one. It can also find a gain that a form hadn't taken, which puts that form too high. A vacancy's O was put back in its own place and in other holes, 24 of them for the lowest sites. A minimum's chain across the cell was counted from the first film. But once the search had ended, up to two refused minima of charge +2 were tested further, if they lay over 0.05 eV under the lowest and had no chain as counted from a film that had relaxed for good. Each was kept if it stayed that low after more tests for a gain, and also after allowing for its change against plain vacancies in a cell four times as large. A gain that those tests found was also added back at any kept minimum that is nearer to its film than to every earlier one. The table's energies are r²SCAN single points at 540 eV on the search's structures. An O's lowest minimum may also be one that the search for hops came upon, and the low sites were searched hardest. The cell's lowest were relaxed again at 540 eV. A linear fit of ours, of the hybrids' energies to interatomic distances, then picked any further minima of charge +2 that a hybrid might put under the lowest, and up to three of those were converged too. One was passed over if it lay in another relaxed film, or if its own or a neighbour's undoing showed a gain in r²SCAN, or by that fit one of over half its depth in a hybrid. No value is the fit's. A formation energy has the Fermi level at the same method's conduction edge, with the atoms at rest, counts O from ½O₂ and H from ½H₂, and has Kumagai and Oba's correction for a charge's images, as the mean over the cell's converged structures at that charge. The level is the Fermi level at which the lowest forms that were found at the two charges tie, wherever they lie in the cell. It's counted from that edge, so one in the gap is negative. Lengths, charges and harmonic wavenumbers are r²SCAN's. In, Ga and Zn count as bonded to O within 2.65, 2.35 and 2.5 Å, and to H within 2.45, 2.2 and 2.25. A bond to O is broken or made if it passes that by 0.15 Å on both sides.", "film's_making": "The film is modelled by 8 cubic, periodic and stoichiometric cells of 180 atoms, with no surface and no hydrogen of their own. A learned potential cooled each from a melt, at 10 K/ps from 1,900 to 700 K, at no pressure. r²SCAN relaxed the cells to zero pressure, though a cube keeps a shear stress of about 1 GPa, and aged them: it put a vacancy (neutral, and +2) or a proton at each O, or a hydride beside each metal atom, relaxed, undid that and relaxed again, and kept any form that was over 0.04 eV lower with no O–O or metal–metal bond. A wider search can still find lower ones. A sputtered or ALD film isn't made so, and its structure may differ.", "known_errors": "In six cells of different compositions, r²SCAN's search for the ionised vacancy went on with more starts at every O, about 65% more hops and a longer anneal at 1,000 K, which lowered the lowest site in two, by 0.05 and 0.15 eV (2 and 10% of the long-range barrier). None of those cells was of lowered density. A minimum that is nearer to several relaxed films than to the first takes the greatest of their gains, which may be too much. At the search's own sites every method takes r²SCAN's gain, which the lowest has in about a third of the cells. Some of a site's depth in a hybrid may be a gain of the film's that r²SCAN lacks. The remaining tests were of defects at single sites in such films. Forms in five compositions were relaxed again in cells eight times as large, in r²SCAN at the lower cutoff and with no new search. Some bare vacancies then gave their electrons to the band, and fell by 0.4 to 1.5 eV (30% of r²SCAN's gap or more), so the small cell can hold forms that a film wouldn't. They were all three neutral ones whose filled level lay within 0.3 eV of the conduction edge, three of 13 from there to 0.7, and seven of nine at +1 within 0.6, but none of 13 deeper forms. With electrons kept at the defect, 39 levels moved by 0.05 eV (root mean square; 4% of that gap), and 81 formation energies by 0.06, but 20 others, in which more than five atoms move over 0.5 Å, by 0.18 (15%). At the same structures, 16 r²SCAN levels differed in VASP by 0.04 eV, and 40 formation energies by 0.07 (root mean squares; 3 and 5% of the gap). From each method's conduction edge, 29 levels lay on average 0.57 eV higher in r²SCAN than in the RPA with G₀W₀'s edge, and 0.40 higher in HSE06 (19 and 14% of G₀W₀'s gap). DD-PBE0's and HISS's differed from the RPA's by 2 and 5% of it (root mean squares), though their gaps are 17% wider.", "lab_check": "We found no measured thermodynamic level or formation energy of this defect in an amorphous film, so those and their trends with composition are unchecked. In crystalline ZnO, each method makes the vacancy deep, with no stable +1 charge, as is observed. Its filled level's depth there was 32% (1.0 eV) less than its absorption peak's energy in HSE06, which misses our bar of 0.8 eV, and 9 to 11% less in DD-PBE0 and HISS. With no bar set, 53 neutral vacancies' filled levels in amorphous InGaZnO₄ were compared with the mean optical depths of states in two sorts of transistor, which were put down to vacancies only by comparison with DFT. On average HSE06's were 17 and 31% too shallow, DD-PBE0's 36 and 13% too deep, and HISS's within 15%. HSE06's gap of amorphous InGaZnO₄ is 21% under measured ones, and DD-PBE0's and HISS's are 8 to 9% over.", "cell": {"name": "cell 3", "atoms": "In24 Ga48 O108", "side_Å": 12.97, "film's_density_g/cm³": 5.82, "defects_per_cm³": "5e+20"}, "table_in_r²SCAN": {"columns": "the O that was taken out and its metals; after a plain relaxation, the O whose place is vacant, the furthest move of an atom in Å and the energy; and the energy of the lowest minimum that was found with the first O's place vacant. Energies are in eV, over the table's lowest.", "rows": ["72 In2Ga 72 0.8 1.87 1.76", "73 In2Ga 125 2.4 0.62 1.17", "74 Ga3 74 1.0 2.22 2.06", "75 InGa2 75 0.7 0.91 0.53", "76 InGa2 76 0.6 1.98 1.57", "77 In2Ga 77 0.7 2.46 2.46", "78 Ga3 78 0.9 2.41 2.41", "79 Ga3 79 1.2 1.87 1.87", "80 InGa2 80 1.3 2.13 2.13", "81 In2Ga2 81 0.6 0.70 0.32", "82 InGa3 82 1.3 0.85 0.60", "83 InGa3 83 1.0 2.20 2.20", "84 InGa2 84 0.8 0.52 0.51", "85 In2Ga2 85 0.7 0.47 0.17", "86 InGa2 86 1.2 0.97 0.59", "87 Ga3 87 0.8 1.61 1.33", "88 In3Ga 88 0.7 1.82 1.82", "89 InGa2 89 1.4 0.93 0.93", "90 In2Ga2 90 1.0 1.76 1.29", "91 InGa2 91 0.5 1.37 1.36", "92 In2Ga 92 0.3 2.11 2.11", "93 In3Ga 93 0.9 0.61 0.61", "94 In2Ga 94 1.4 1.20 0.66", "95 In2Ga2 85 2.2 0.47 1.80", "96 Ga3 96 1.1 2.52 2.52", "97 In2Ga 97 1.5 2.00 2.00", "98 InGa3 98 1.0 1.37 1.05", "99 Ga3 99 1.3 1.83 1.83", "100 In2Ga 100 0.6 1.92 1.85", "101 Ga3 101 1.1 2.40 1.70", "102 InGa2 102 0.7 2.38 2.38", "103 In2Ga2 103 1.3 2.58 2.58", "104 In2Ga 104 1.0 1.89 1.65", "105 InGa2 84 1.6 0.99 1.48", "106 Ga3 106 0.4 1.73 1.73", "107 In2Ga 107 0.7 1.28 1.28", "108 In2Ga2 108 0.8 2.06 2.06", "109 In2Ga2 136 2.6 0.81 none", "110 InGa2 150 2.4 1.46 none", "111 In3Ga 111 0.7 1.43 1.43", "112 InGa2 112 1.2 0.59 0.23", "113 InGa2 150 1.6 1.18 1.41", "114 In2Ga 150 1.8 1.71 none", "115 InGa2 115 1.1 1.53 1.36", "116 InGa2 116 1.0 2.60 2.60", "117 InGa2 117 1.2 1.37 1.03", "118 In3Ga 118 1.0 1.46 1.45", "119 Ga3 119 0.8 2.24 2.24", "120 Ga3 120 1.2 1.96 1.86", "121 InGa2 121 0.7 1.87 1.34", "122 InGa2 122 1.0 0.35 0.33", "123 InGa2 123 1.0 3.05 2.77", "124 Ga4 136 2.8 0.81 2.78", "125 InGa2 125 0.8 0.29 0.00", "126 Ga3 126 1.0 2.82 2.82", "127 Ga3 127 1.1 2.32 2.20", "128 InGa3 128 0.7 1.25 1.12", "129 In2Ga 129 0.5 2.30 1.79", "130 InGa2 130 0.6 1.17 0.31", "131 Ga3 150 1.9 3.01 none", "132 In2Ga2 132 0.7 2.07 2.07", "133 InGa2 133 1.5 1.89 1.82", "134 In3Ga 134 1.6 2.00 1.93", "135 InGa3 135 1.1 1.12 0.86", "136 InGa2 136 0.9 0.81 0.70", "137 In2Ga 137 1.2 1.51 1.48", "138 Ga3 138 0.8 1.09 0.60", "139 Ga3 139 0.7 2.33 1.58", "140 InGa2 140 1.1 1.63 1.47", "141 In2Ga 141 0.8 1.54 1.52", "142 Ga3 142 0.9 0.49 0.49", "143 In3 143 0.6 1.74 1.74", "144 Ga3 144 0.9 1.86 1.43", "145 InGa2 145 0.8 2.37 2.37", "146 In2Ga2 146 0.8 1.64 1.05", "147 In3 147 0.7 1.26 1.26", "148 Ga3 148 1.4 0.76 0.76", "149 In2Ga 149 1.4 2.31 2.31", "150 InGa3 150 1.0 1.46 1.18", "151 In2Ga2 151 0.8 1.06 1.06", "152 InGa3 117 3.1 1.37 none", "153 InGa2 85 1.6 0.25 1.65", "154 In2Ga 154 0.9 2.23 1.64", "155 In3Ga 155 0.7 1.18 1.18", "156 InGa2 156 0.8 1.67 1.67", "157 InGa2 157 0.7 3.76 3.76", "158 In2Ga2 158 0.9 2.04 1.87", "159 In3Ga 159 0.5 1.63 1.62", "160 In2Ga 160 0.5 2.31 2.31", "161 Ga3 100 1.9 2.58 2.16", "162 In2Ga 162 0.4 0.93 0.74", "163 InGa3 163 1.4 0.99 0.99", "164 InGa2 164 0.5 0.49 0.16", "165 Ga3 165 0.9 2.93 2.92", "166 In2Ga 166 0.7 1.95 1.95", "167 InGa3 167 0.7 1.34 1.34", "168 In2Ga2 168 0.9 1.26 1.26", "169 In2Ga 85 1.8 0.25 1.02", "170 Ga3 170 0.9 1.62 1.61", "171 InGa2 136 2.7 0.81 2.53", "172 Ga3 172 1.5 1.46 1.11", "173 InGa2 173 1.4 1.64 1.62", "174 InGa2 174 0.9 2.71 2.71", "175 InGa3 175 0.7 1.28 1.01", "176 In2Ga 176 1.1 1.39 1.39", "177 InGa2 177 1.0 1.80 1.67", "178 InGa2 178 1.0 0.87 0.74", "179 In2Ga 179 0.8 2.31 1.73"], "after_a_plain_relaxation": {"mean_eV": 1.6, "standard_deviation_eV": 0.71, "mean_by_metals_eV": {"InGa3": "1.32 at 10 sites", "In2Ga2": "1.41 at 12 sites", "In3Ga": "1.45 at 7 sites", "InGa2": "1.47 at 33 sites", "In2Ga": "1.72 at 21 sites", "Ga3": "2.00 at 22 sites"}}}, "cell's_gap_eV": {"r²SCAN": 1.88, "HSE06": 2.96, "DD-PBE0": 3.99, "HISS": 3.95, "HSE06, relaxed": 3.03}, "lowest_at_charge_+2": [{"site": "O 125 (InGa2)", "its_metals_in_the_perfect_film_(and_how_many_O_each_has)": "Ga at 1.86 Å (4 O), Ga at 1.95 Å (5 O), In at 2.13 Å (6 O)", "film's_change": {"furthest_move": "O by 1.11 Å", "move_over_0.5_Å": "8 O, 4 Ga and 2 In", "bonds_broken": "2 In–O and 4 Ga–O", "bonds_made": "3 In–O and 7 Ga–O"}, "atoms_within_3.5_Å_xyz": "O 0.64 1.30 1.02; Ga -0.74 1.99 -0.08; In 2.24 0.22 0.27; O -1.89 0.95 -1.10; O 0.22 -1.72 1.73; O 1.88 -0.27 -1.69; O -0.96 -1.89 -1.71; Ga 0.41 -0.98 -2.51; O -2.00 1.25 1.48; In -1.13 -0.32 2.57; In -0.89 -2.76 0.30; O 0.72 2.62 -1.27; O -2.47 -1.65 1.39; O -0.10 0.55 -3.35; In -3.40 0.01 0.23; O 2.97 -1.39 1.19", "formation_energy_eV": {"r²SCAN": 2.34, "HSE06": 2.51, "DD-PBE0": 3.42, "HISS": 3.6, "HSE06, relaxed": 2.58}}, {"site": "O 164 (InGa2)", "its_metals_in_the_perfect_film_(and_how_many_O_each_has)": "Ga at 1.94 Å (5 O), Ga at 1.97 Å (5 O), In at 2.19 Å (6 O)", "film's_change": {"furthest_move": "O by 1.15 Å", "move_over_0.5_Å": "7 O, 4 Ga and 3 In", "bonds_broken": "5 In–O and 3 Ga–O", "bonds_made": "6 In–O and 5 Ga–O"}, "atoms_within_3.5_Å_xyz": "O 0.61 1.25 0.34; In 1.15 -1.31 -1.62; Ga -0.43 2.42 -0.56; O -0.79 -1.97 -1.39; Ga 1.05 1.14 2.07; O 0.34 -0.49 2.68; Ga -1.50 -1.21 2.02; O -2.14 0.54 1.92; O 2.71 -0.11 -1.18; O -2.27 1.90 -0.85; Ga -0.75 -3.15 0.00; O 1.28 -3.01 -0.11; O 0.22 -0.33 -3.30; O -2.58 -2.11 0.60; O -0.50 -2.81 1.83; O 2.98 -1.13 1.45", "formation_energy_eV": {"r²SCAN": 2.5, "HSE06": 2.62, "DD-PBE0": 3.5, "HISS": 3.55, "HSE06, relaxed": 2.69}}, {"site": "O 112 (InGa2)", "its_metals_in_the_perfect_film_(and_how_many_O_each_has)": "Ga at 1.86 Å (4 O), Ga at 1.87 Å (4 O), In at 2.26 Å (6 O)", "film's_change": {"furthest_move": "O by 1.33 Å", "move_over_0.5_Å": "11 O, 2 Ga and 3 In", "bonds_broken": "6 In–O and 5 Ga–O", "bonds_made": "7 In–O and 6 Ga–O"}, "atoms_within_3.5_Å_xyz": "Ga -1.76 1.37 0.31; O 0.56 2.17 -0.80; O -2.08 0.25 -1.17; O -0.19 -1.66 -1.90; O 1.86 0.43 1.73; O -0.68 1.73 1.80; O 2.44 -0.97 -0.65; Ga 1.89 -1.42 1.41; In 2.12 1.00 -1.47; O 0.36 -2.52 1.17; Ga -0.63 -2.71 -0.40; In 1.19 2.62 1.20; O -2.38 -2.27 0.17; O -3.21 0.43 1.08", "formation_energy_eV": {"r²SCAN": 2.57, "HSE06": 2.61, "DD-PBE0": 3.46, "HISS": 3.32, "HSE06, relaxed": 2.68}, "notes": ["The fit picked this site."]}], "lowest_at_charge_0,_from_228_starts": [{"site": "O 92 (In2Ga)", "trapped_electrons": {"of_the_highest_filled_level": "In with 4 O has 26% (and gains 0.74 e), In with 5 O has 14% (and gains 0.39 e)", "closest_of_those_metals": "In–In at 2.67 Å, against 3.07 in the perfect film"}, "film's_change": {"furthest_move": "O by 0.28 Å"}, "atoms_within_3.5_Å_xyz": "In 0.04 -1.52 -0.88; In -1.30 0.77 -1.19; Ga 0.04 1.21 1.71; O -1.58 1.67 0.74; O 1.42 2.03 0.85; O 0.58 -0.39 2.61; O 0.40 1.94 -2.17; O -0.69 -3.01 0.37; O 2.26 -0.53 -2.11; O 1.89 -2.55 -0.22; O 3.05 -0.28 0.91; O -1.65 -0.99 -2.66; O -3.23 -0.62 -0.53; O -2.30 -0.79 2.39; Ga 3.15 -1.29 -0.62", "formation_energy_eV": {"r²SCAN": 3.04, "HSE06": 2.81, "DD-PBE0": 2.89, "HISS": 3.26, "HSE06, relaxed": 2.81}}, {"site": "O 117 (InGa2)", "trapped_electrons": {"of_the_highest_filled_level": "Ga with 3 O has 23% (and gains 0.70 e), In with 4 O has 15% (and gains 0.46 e)", "closest_of_those_metals": "Ga–In at 2.66 Å, against 3.20 in the perfect film"}, "film's_change": {"furthest_move": "Ga by 0.37 Å"}, "atoms_within_3.5_Å_xyz": "Ga -1.07 0.71 1.10; In 1.58 0.54 0.91; O 1.90 -1.41 0.07; O -1.11 -1.65 -1.40; Ga 0.79 -1.95 -1.34; O -2.40 -0.63 1.24; O -1.92 2.17 0.04; O -0.01 1.72 -2.37; Ga -2.14 -2.12 0.09; Ga -1.76 1.77 -1.77; O 1.41 2.82 0.36; O -0.96 1.95 2.45; Ga 1.47 2.61 -1.50; O -1.00 -2.99 1.25; O 2.73 1.27 -1.63; O 1.32 -1.22 -2.93", "formation_energy_eV": {"r²SCAN": 3.13, "HSE06": 2.86, "DD-PBE0": 2.9, "HISS": 3.14, "HSE06, relaxed": 2.85}}], "level_(+2/0)_from_the_conduction_edge_eV": {"r²SCAN": 0.35, "HSE06": 0.15, "DD-PBE0": -0.27, "HISS": -0.09, "HSE06, relaxed": 0.12}, "methods_agree_on_its_sign": false, "notes": ["In the search, the defect was undone at 52 minima of charge +2, and the film gained under 0.05 eV at each.", "Of the minima that the fit picked, 3 were converged and kept."], "run_times": ["rough r²SCAN relaxations of a search, in our DFT code, 136 runs (179 atoms): 117 to 1,608 s each on 4 vCPUs (AMD EPYC, Intel Xeon).", "relaxations with a learned potential, and not DFT, 2 runs (179 atoms): 88 to 112 s each on one shared H100.", "anneals by molecular dynamics, and relaxations with a learned potential, and not DFT, 2 runs (179 atoms): 336 to 391 s each on one shared H100.", "r²SCAN single points at the search's sites, with the search for lower states, in our DFT code (179 atoms): 91 s on one H100.", "r²SCAN single points at the search's sites, with the search for lower states, in our DFT code, 6 runs (179 atoms): 3,556 to 12,770 s each on 8 vCPUs (AMD EPYC, Intel Xeon).", "r²SCAN relaxation and single point, in our DFT code, 13 runs (179 to 180 atoms): 154 to 1,052 s each on 8 vCPUs (AMD EPYC, Intel Xeon).", "single points in HSE06, DD-PBE0, HISS, with the search for lower states, in our DFT code, 29 runs (179 atoms): 39 to 62 s each on one H100.", "HSE06 relaxation and single point, in our DFT code, 12 runs (179 atoms): 21 to 28 s each on one H100.", "single points in HSE06, DD-PBE0, HISS, with the search for lower states, in our DFT code (180 atoms): 37 s on one H200.", "HSE06 relaxation and single point, in our DFT code (180 atoms): 19 s on one H200.", "rough r²SCAN relaxations of a search, in our DFT code (180 atoms): 57 s on 8 vCPUs (AMD EPYC).", "single points in r²SCAN, HSE06, DD-PBE0, HISS, with the search for lower states, in our DFT code (180 atoms): 122 s on one H200.", "single points in HSE06, with the search for lower states, in our DFT code (180 atoms): 35 s on one H200.", "the whole cell's rough r²SCAN force constants, by finite differences, in our DFT code, 19 runs (179 atoms): 129 to 175 s each on one H100.", "the whole cell's rough r²SCAN force constants, by finite differences, in our DFT code, 8 runs (179 atoms): 6,901 to 19,810 s each on 4 vCPUs (AMD EPYC, Intel Xeon).", "r²SCAN saddle search and single point, in our DFT code, 17 runs (179 atoms): 211 to 1,277 s each on 8 vCPUs (AMD EPYC, Intel Xeon).", "HSE06 saddle search and single point, in our DFT code, 16 runs (179 atoms): 29 to 41 s each on one H100.", "the molecule O₂ in each method, in our DFT code (2 atoms): 44 s on one H200."]}